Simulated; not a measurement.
{"formula": "MgMn3TiO8", "space_group": "C2/m", "property": "band gap and magnetic moments under pressure", "method": {"name": "r²SCAN+U (U = 1.7 eV on Mn and 1.4 eV on Ti), from cells of slightly less and more volume with the shape and atoms relaxed, at 0 K", "program": "dft", "known_error": "In our tests of r²SCAN on nine mostly stiff crystals without moments, the gap's dE/d ln V was on average 1.0 eV from the measured one and its dE/dP 7 meV per GPa, though a soft crystal's error per GPa can be many times that, and those tests say nothing of a magnet's slopes."}, "notes": ["The remaining notes are on the crystal's structure and ground state.", "In our tests on oxides of divalent Mn or Ni, the gap in r²SCAN with a U was mostly too narrow, by up to 1.8 eV.", "r²SCAN+U can choose the wrong magnetic order, or give one to a crystal that really has none."], "caution": "The crystal's structure or ground state is in some doubt; see the notes after the results.", "structure": {"cell": {"a": 10.163, "b": 5.827, "c": 6.212, "beta": 124.22}, "sites": [["Mg", "2a", 0, 0, 0], ["Mn", "2d", 0, 0.5, 0.5], ["Mn", "4e", 0.25, 0.25, 0], ["Ti", "2b", 0, 0.5, 0], ["O", "4i", 0.2457, 0, 0.1953], ["O", "4i", 0.2637, 0, 0.8089], ["O", "8j", 0.0238, 0.2635, 0.8022]], "relaxed_in": "r²SCAN+U (U = 1.7 eV on Mn and 1.4 eV on Ti)", "starting_structure": "a calculated one from the Materials Project"}, "values": {"gap_slope_with_pressure_meV_per_GPa": -64.4, "gap_slope_with_log_volume_eV": 6.0, "least_direct_gap_slope_with_log_volume_eV": 6.05, "log_moment_slope_with_log_volume": 0.26, "hydrostatic_bulk_modulus_GPa": 93.2}, "ground_state": {"method": "r²SCAN+U", "program": "dft", "energy_above_hull_meV_per_atom": 102, "band_gap_eV": 1.34, "magnetic_order": "antiferromagnetic"}, "notes_on_the_results": {"notes": ["With 2% less and more volume (steps of 0.02 in ln V), and the shape and atoms relaxed, in the same magnetic order, the pressure changes by +1.94 and −1.79 GPa, which is a bulk modulus of 93.2 GPa. Each 1% of volume changes a by 0.18%, b by 0.20% and c by 0.51%, and the angles too.", "The r²SCAN+U gap changes by −120 meV when squeezed and by +120 meV when stretched, so dE/d ln V is 6.00 eV and dE/dP is −64.4 meV per GPa.", "The least direct gap changes by −121 meV when squeezed and by +121 meV when stretched, so its dE/d ln V is 6.05 eV and its dE/dP is −64.9 meV per GPa.", "The integral of the spin density's size, which is 0.88 μB per atom, changes by −0.53% when squeezed and by +0.52% when stretched, so d ln m/d ln V is 0.26.", "The remaining notes are on the crystal's structure and ground state.", "Another structure of this formula, one from the Materials Project in space group Cm, lies 10 meV per atom below the crystal.", "In rougher runs, whose k-points may differ, another magnetic order lies only 1.3 meV per Mn above the one that is given, and has a gap in r²SCAN+U that is about 0.3 eV narrower."]}, "run_times": {"this_property": ["r²SCAN+U relaxation in a fixed cell, 7 runs (26 atoms, 144 k-points, spin-polarised): from 33 s (2 steps) to 1.8 min (4 steps) on 16 vCPUs (Intel Xeon), summing to 8.3 min.", "r²SCAN+U single point with band energies, 3 runs (26 atoms, 144 k-points, bands at 43 k-points, spin-polarised): 32 to 44 s each on 16 vCPUs (Intel Xeon), summing to 2.0 min.", "Together these used 2.7 vCPU-hours."]}}